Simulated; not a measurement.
{"formula": "Tl3Hg2Cl7", "space_group": "I4/mmm", "property": "band gap", "method": {"name": "HSE06, without phonons or spin–orbit coupling, but for the values that name the coupling", "program": "dft", "known_error": "In our tests on 150 semiconductors to which it gave 1 to 4 eV, HSE06 missed the measured gap by 0.3 eV on average, and was up to about 1 eV too narrow in ionic ones."}, "notes": ["HSE06's band edges were sought on its k-mesh, at points where the ground state's bands lie at or near their edges, and where its own levels pointed to a narrower gap. So a place that symmetry doesn't fix is usually taken from those bands, and is only rough.", "The change that spin–orbit coupling makes to the gap is from HSE06 made self-consistent with it.", "In our tests on five halides of Tl or Pb, HSE06's gap with the coupling was 0.4 to 1.0 eV narrower than the measured one.", "Coordinates of k are in the reciprocal axes of the conventional cell."], "values": {"band_gap_eV": 1.61, "gap_type": "indirect", "valence_top_at": "zone-boundary point k = (0.5, 0.5, 0.5)", "conduction_bottom_at": "near k = (0, 0, 0.33)", "least_direct_gap_eV": 2.42, "least_direct_gap_at": "Γ", "band_gap_with_spin_orbit_eV": 1.55, "least_direct_gap_with_spin_orbit_eV": 2.4}, "structure": {"cell": {"a": 5.254, "c": 25.407}, "sites": [["Tl", "2a", 0, 0, 0], ["Tl", "4e", 0, 0, 0.1761], ["Hg", "4e", 0, 0, 0.3959], ["Cl", "2b", 0, 0, 0.5], ["Cl", "4e", 0, 0, 0.296], ["Cl", "8g", 0, 0.5, 0.095]], "relaxed_in": "r²SCAN+rVV10", "starting_structure": "a calculated one from the Alexandria database"}, "ground_state": {"method": "r²SCAN+rVV10", "program": "dft", "energy_above_hull_meV_per_atom": 59, "band_gap_eV": 0.97, "band_gap_with_spin_orbit_eV": 0.92, "magnetic_order": "none"}, "run_times": {"this_property": ["HSE06 single point with band energies, 2 runs (12 atoms): 16 s (25 k-points, bands at 2 k-points) and 63 s (75 k-points, bands at 5 k-points) on 16 vCPUs (Intel Xeon).", "HSE06+SOC single point with band energies (12 atoms, 25 k-points, bands at 2 k-points): 54 s on 32 vCPUs (Intel Xeon).", "Together these used 50 vCPU-minutes."]}}